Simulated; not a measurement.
{"formula": "GdLuCu2Ge2", "space_group": "P3m1", "property": "relaxed structure and formation energy", "method": {"name": "r²SCAN", "program": "dft", "known_error": "On alloys and other crystals with few anions or none in our tests, it missed measured formation enthalpies by 0.05 eV per atom and volumes by 1.5% on average. Its competing phases and elements may have used any of our builds. Put on one zero, their energies agreed within 0.13 meV per atom in nine of ten, but about one magnetic run in fifty ended in another state."}, "notes": ["A learned potential took the relaxation's first steps, and DFT finished it. No distortion of lower symmetry was looked for, except any that an order of spins or orbitals brings, so the crystal may be unstable against one.", "The hull is built from a list of measured and predicted phases of these elements, in the same method. Most of those were relaxed by a learned potential and then loosely by DFT, which in a few left the potential's cell as it was.", "In our tests the cohesive energies of 22 transition metals missed by 0.4 eV per atom on average, and a compound carries its elements' errors in proportion.", "The states at the Fermi level are averaged over about 0.1 eV.", "A label such as Cu1 counts that element's sites, in the structure's order.", "Our list of phases has no other structure of this formula, so none was compared.", "r²SCAN can choose the wrong magnetic order in a metal."], "caution": "Some of these results are doubtful; see the notes after them.", "values": {"formation_energy_eV_per_atom": -0.713, "energy_above_hull_meV_per_atom": 0, "cohesive_energy_eV_per_atom": 4.7, "band_gap_eV": 0.0, "states_at_fermi_level_per_eV_per_atom": 0.15, "unenhanced_sommerfeld_coefficient_mJ_per_K2_per_mol_of_atoms": 0.35, "density_g_per_cm3": 9.03, "volume_Å3_per_atom": 18.53, "magnetic_order": "antiferromagnetic", "kind_of_order_is_decided_in_this_method": false, "net_moment_μB_per_formula_unit": 0.0, "dimensions_of_bonding": 3, "is_polar": true, "nearest_neighbours_Å": {"Cu–Ge": 2.45, "Lu–Cu": 2.83, "Gd–Ge": 2.97}, "neighbours": {"Gd": "6 Ge (3 at 2.97 and 3 at 3.18 Å), 6 Cu (3 at 3.00 and 3 at 3.25 Å) and 2 Lu at 3.61 and 3.64 Å", "Lu": "6 Cu (3 at 2.83 and 3 at 3.07 Å), 6 Ge (3 at 2.91 and 3 at 3.08 Å) and 2 Gd at 3.61 and 3.64 Å", "Cu1": "4 Ge (3 at 2.47 and 1 at 3.05 Å), 3 Lu at 2.83 Å and 3 Gd at 3.25 Å", "Cu2": "3 Ge at 2.45 Å, 3 Gd at 3.00 Å and 3 Lu at 3.07 Å", "Ge1": "4 Cu (3 at 2.45 and 1 at 3.05 Å), 3 Lu at 2.91 Å and 3 Gd at 3.18 Å", "Ge2": "3 Cu at 2.47 Å, 3 Gd at 2.97 Å and 3 Lu at 3.08 Å"}, "lowest_mixture_of_other_formulas": [{"formula": "GdCuGe", "space_group": "P6_3/mmc", "share_of_atoms": 0.5, "formation_energy_eV_per_atom": -0.718, "structure_is_by_analogy": true}, {"formula": "LuCuGe", "space_group": "P6_3mc", "share_of_atoms": 0.5, "formation_energy_eV_per_atom": -0.709, "structure_is_by_analogy": true}], "energy_above_that_mixture_meV_per_atom": 0}, "structure": {"cell": {"a": 4.21, "c": 7.245}, "sites": [["Gd", "1a", 0, 0, 0], ["Lu", "1a", 0, 0, 0.498], ["Cu", "1b", "1/3", "2/3", 0.2972], ["Cu", "1c", "2/3", "1/3", 0.7571], ["Ge", "1b", "1/3", "2/3", 0.7178], ["Ge", "1c", "2/3", "1/3", 0.2358]], "relaxed_in": "r²SCAN", "before_relaxation": {"source": "a calculated one from the Open Quantum Materials Database", "space_group": "P3m1", "cell": {"a": 4.247, "c": 7.237}, "sites": [["Gd", "1a", 0, 0, 0], ["Lu", "1a", 0, 0, 0.4982], ["Cu", "1b", "1/3", "2/3", 0.2958], ["Cu", "1c", "2/3", "1/3", 0.7572], ["Ge", "1b", "1/3", "2/3", 0.718], ["Ge", "1c", "2/3", "1/3", 0.2341]]}}, "notes_on_the_results": {"notes": ["The formation energy is relative to ferromagnetic hcp Gd, hcp Lu (ferromagnetic in r²SCAN, unlike the real metal; the moments lower that metal by about 25 meV per Lu atom), fcc Cu and diamond Ge.", "The magnetic order is undecided, since the lowest states are too close to rank with confidence.", "Its electrons could fill whole bands, but these overlap the next by at least 1.03 eV."]}, "run_times": {"relaxation_and_ground_state": ["The learned potential PET-OMat, first guess at the structure, which DFT may not use (6 atoms): 18 s on 4 vCPUs (Intel Xeon).", "r²SCAN single point, 8 runs (spin-polarised): from 21 s (6 atoms, 144 k-points) to 96 s (6 atoms, 1,176 k-points) on 4 vCPUs (Intel Xeon), summing to 5.8 min.", "r²SCAN single point, 5 runs (spin-polarised): from 35 s (12 atoms, 250 k-points, light settings) to 1.8 min (24 atoms, 144 k-points, light settings) on 16 vCPUs, summing to 4.7 min.", "r²SCAN relaxation (6 atoms, 450 k-points, spin-polarised, 6 steps): 27 s on 16 vCPUs (Intel Xeon).", "r²SCAN single point with band energies (12 atoms, 588 k-points, bands at 146 k-points, spin-polarised): 69 s on 16 vCPUs (Intel Xeon).", "Together these used 2.1 vCPU-hours."]}}